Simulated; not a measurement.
{"formula": "SrFeF6", "space_group": "P-1", "property": "effective masses", "method": {"name": "r²SCAN+U without spin–orbit coupling or phonons, as the bare bands' conductivity masses, averaged over each edge's carriers at 300 K", "program": "The DFT code and BoltzTraP2 26.3.1", "known_error": "We have no test on magnets, whose masses depend strongly on the functional and the U."}, "notes": ["A carrier's mass is the harmonic mean over directions.", "The distance to the next band is the least at one k-point, among the states within 0.1 eV of the edge.", "A density-of-states mass is that of one band with both spins which would hold as many carriers.", "The moments are held in their order, which a real crystal may have lost at 300 K. Another order, even of nearly the same energy, can halve or double a heavy mass.", "Values are capped at 50 mₑ. A heavier mass is only rough, and the interpolation's noise can make it far too light.", "These masses can depend strongly on the U, and with the same U two codes differed by a quarter in one of our tests. Real carriers in such a crystal may hop as small polarons, which are left out.", "Coordinates of k are in the reciprocal axes of the conventional cell.", "The remaining notes are on the crystal's structure and ground state.", "In our tests on five chlorides and bromides, the gap in r²SCAN with a U was up to 1.5 eV too narrow. We have tested no fluoride, whose gap may be several eV too narrow.", "r²SCAN+U can choose the wrong magnetic order, or give one to a crystal that really has none."], "caution": "Some of these results are doubtful; see the notes after them.", "structure": {"cell": {"a": 4.496, "b": 4.64, "c": 5.033, "alpha": 98.95, "beta": 100.94, "gamma": 96.53}, "sites": [["Sr", "1a", 0, 0, 0], ["Fe", "1h", 0.5, 0.5, 0.5], ["F", "2i", 0.1837, 0.5812, 0.2473], ["F", "2i", 0.2516, 0.1957, 0.5422], ["F", "2i", 0.4163, 0.7575, 0.8063]], "relaxed_in": "r²SCAN+U (U = 2.5 eV on Fe)", "starting_structure": "a guess, made by putting other elements into a structure that a learned potential had relaxed, and scaling its cell"}, "values": {"electron_mass_mₑ": 3.0, "electron_masses_by_direction_mₑ": {"at 9° from [110]": 1.3, "at 16° from [1−11]": 6.0, "at 7° from [1−1−1]": 24}, "electron_density_of_states_mass_mₑ": 4.3, "effective_density_of_conduction_states_at_300_K_per_cm3": 2.3e+20, "conduction_bottom_at": "zone-boundary point k = (0.5, 0.5, −0.5)", "distance_to_the_next_conduction_band_of_its_spin_eV": "over 5", "distance_to_the_conduction_bottom_of_the_other_spin_eV": 1.83, "hole_mass_mₑ": 2.7, "hole_masses_by_direction_mₑ": {"at 10° from [011]": 1.2, "at 23° from [1−11]": 4.0, "at 13° from [11−1]": "over 50"}, "hole_density_of_states_mass_mₑ": 5.1, "effective_density_of_valence_states_at_300_K_per_cm3": 2.9e+20, "valence_top_at": "near k = (0.23, 0.23, 0.29)", "distance_to_the_next_valence_band_of_its_spin_eV": 1.11, "distance_to_the_valence_top_of_the_other_spin_eV": 0.94}, "ground_state": {"method": "r²SCAN+U", "program": "dft", "energy_above_hull_meV_per_atom": 0, "magnetic_order": "ferromagnetic", "kind_of_order_is_decided_in_this_method": false}, "notes_on_the_results": {"notes": ["Electrons, whose edge lies at the zone-boundary point k = (0.5, 0.5, −0.5): 1.26 mₑ at 9° from [110], 5.97 at 16° from [1−11] and 23.7 at 7° from [1−1−1], with a harmonic mean of 2.99. Their density-of-states mass, that of one band with both spins which would hold as many carriers as all their valleys do, is 4.34 mₑ. At the edge's own wavevector, the next band of its spin lies 8.76 eV higher. Among the states within 0.1 eV of the edge, that vertical distance falls to about 7.32 eV. The other spin's edge lies about 1.83 eV higher.", "Holes, whose edge lies at a point near k = (0.23, 0.23, 0.29): 1.18 mₑ at 10° from [011], 4.00 at 23° from [1−11] and 84 at 13° from [11−1], with a harmonic mean of 2.70. Their density-of-states mass, that of one band with both spins which would hold as many carriers as all their valleys do, is 5.14 mₑ. At the edge's own wavevector, the next band of its spin lies 1.28 eV lower. Among the states within 0.1 eV of the edge, that vertical distance falls to about 1.11 eV. The other spin's edge lies about 0.94 eV lower.", "The gap of these bands, 0.49 eV, is well under HSE06's, 1.98, but HSE06 can overstate the gaps of such compounds, so either may be the nearer.", "The real crystal may be a metal, without these band edges.", "The remaining notes are on the crystal's structure and ground state.", "The crystal's relaxation began in space group R-3 with 8 atoms in the primitive cell, and didn't keep that symmetry.", "The magnetic order is undecided, since the lowest states are too close to rank with confidence."]}, "run_times": {"this_property": ["r²SCAN+U single point with band energies, 6 runs (8 atoms, 384 k-points, spin-polarised): from 11 s (bands at 1 k-point) to 19 s (bands at 291 k-points) on 16 vCPUs (AMD EPYC), summing to 95 s.", "BoltzTraP2, band interpolation and Boltzmann transport (8 atoms, 2 bands, 787 irreducible k-points): 18 s on 4 vCPUs (AMD EPYC).", "Together these used 27 vCPU-minutes."]}}